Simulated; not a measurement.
{"material": "amorphous Al₅₈Hf₂₁Nb₂₁ oxide", "family": "amorphous high-κ oxides", "design": {"base": "Al", "second": "Nb", "second_percent": 21, "third": "Hf", "third_percent": 21, "fourth": null, "fourth_percent": 0, "nitrogen": 0}, "nominal_atomic_percent": {"Al": 20.6, "Hf": 7.46, "Nb": 7.46, "O": 64.48}, "method": "One cell of this glass, which learned potentials quenched from the melt and DFT then relaxed. One cell's values scatter about the glass's. Springs kept the hot anions from pairing. So fast a quench leaves more disorder than a real glass has, and the composition may really crystallise or unmix. VASP then calculated the cells in r²SCAN+rVV10 at one k-point, without spin. A cell counts as relaxed if no force is over 0.15 eV/Å. A learned potential proposes how the ions follow a strain or a field, and directions in which it slides are pinned. That can leave one cell's modulus a fifth too high. The moduli are Voigt's averages, an upper bound. Neighbours are counted within 1.32 times the cation's usual distance to its three nearest anions, and their means are over the cations. The mean bond length averages each kind of bond's median. The formation energy is from the elements' crystals and molecules, whose runs had their own cutoff and k-meshes, with no correction. The electrons' responses are plain r²SCAN's. The spectrum is of independent electrons on a finer mesh, with the empty bands raised by HSE06's shift. Tauc's line is fitted where α is 30,000 to 200,000 per cm, and no gap is given where it ends well below the cells' lowest transitions. The index is at 633 nm, from ε∞ in a finite field, with that spectrum's dispersion.", "check_against_measurements": {"summary": "Against measurements on dense films and bulk glasses of oxides and oxynitrides, this method's mean error, and its root-mean-square error in a change, were: density 1% low and 5% (45 cases); Young's modulus 18% low and 21% (29 cases); index 1% high and 3% (34 cases); dielectric constant κ 3% low and 37% (76 cases); Tauc gap 13% low and 23% (31 cases, and 1 with no value). Over amorphous materials of all sorts, they were 1% high and 2% for 50 bond lengths, and 1% high and 13% for 53 coordination numbers. No formation energy or thermal conductivity was compared.", "properties": {"density": {"bar": "met", "least_change_taken_as_resolved": "12%"}, "Young's modulus": {"bar": "missed, with an error in a change of 21% (23% among films), against a bar of 11% and 64% for predicting no change", "least_change_taken_as_resolved": "26%"}, "refractive index": {"bar": "missed, with an error in a change of 4.1% among films, against a bar of 3.5% and 19% for predicting no change", "least_change_taken_as_resolved": "7%"}, "dielectric constant κ": {"bar": "missed, with an error in a change of 37% (45% among films), against a bar of 15% and 90% for predicting no change", "least_change_taken_as_resolved": "57%"}, "Tauc gap": {"bar": "missed, with an error in a change of 23%, against a bar of 9% and 39% for predicting no change", "least_change_taken_as_resolved": "26%"}, "mean bond length": {"bar": "missed, with an error in a change of 2.7% among films, against a bar of 2% and 22% for predicting no change", "least_change_taken_as_resolved": "4%"}, "mean coordination number": {"bar": "missed, with an error in a change of 13% (15% among films), against a bar of 10% and 69% for predicting no change", "least_change_taken_as_resolved": "17%"}}}, "atoms_in_the_cell": {"Al": 20, "Hf": 7, "Nb": 8, "O": 64}, "density_g_per_cm3": 5.072, "youngs_modulus_gpa": 143.865, "mean_coordination": 5.2, "mean_bond_length_angstrom": 1.928, "formation_energy_ev_per_atom": -3.235, "static_dielectric_constant": 13.772, "refractive_index": 1.938, "tauc_gap_ev": 4.515, "bulk_modulus_gpa": 120.135, "shear_modulus_gpa": 55.315, "electronic_dielectric_constant": 3.636, "hse06_gap_between_levels_at_gamma_ev": 4.732, "failures": [], "structure_from_the_learned_potential": {"cubic_cell_side_angstrom": 10.512, "positions_angstrom": {"Al": [[10.277, 2.943, 8.656], [7.294, 3.149, 7.505], [0.624, 8.934, 9.956], [3.03, 7.192, 9.475], [9.827, 3.854, 5.507], [8.549, 5.261, 9.602], [8.027, 8.618, 10.038], [3.405, 4.865, 2.374], [4.395, 4.46, 7.335], [0.689, 8.482, 6.773], [1.847, 3.19, 4.474], [9.795, 2.294, 2.833], [9.892, 9.681, 1.924], [7.392, 1.279, 9.492], [2.093, 6.316, 4.765], [7.107, 2.879, 1.121], [7.074, 10.217, 1.761], [5.282, 9.389, 4.148], [1.997, 7.645, 1.949], [3.556, 9.009, 6.707]], "Hf": [[1.093, 4.722, 0.37], [4.222, 1.5, 2.865], [6.776, 10.03, 7.195], [1.86, 9.804, 3.977], [6.083, 6.456, 8.529], [4.238, 3.053, 9.96], [6.981, 3.115, 4.249]], "Nb": [[1.471, 1.481, 0.891], [8.717, 10.333, 4.772], [5.361, 7.351, 1.443], [8.685, 5.407, 2.2], [9.043, 6.712, 5.065], [5.382, 6.474, 4.836], [4.408, 1.765, 6.414], [1.114, 5.219, 7.384]], "O": [[6.149, 4.912, 4.195], [1.812, 7.786, 0.109], [4.618, 10.45, 6.947], [2.815, 2.128, 5.577], [0.158, 8.536, 8.372], [2.751, 4.614, 6.839], [10.508, 10.428, 4.286], [5.602, 3.427, 6.569], [1.924, 5.849, 2.006], [2.131, 0.999, 2.725], [9.761, 8.364, 5.696], [1.974, 5.721, 9.08], [5.419, 1.848, 4.717], [7.676, 10.072, 9.09], [9.549, 6.94, 3.277], [9.571, 8.95, 0.334], [10.208, 0.923, 1.747], [9.935, 5.825, 0.838], [5.741, 7.805, 3.404], [1.49, 6.888, 6.389], [7.881, 6.927, 9.537], [3.15, 3.345, 3.267], [8.335, 1.455, 3.941], [6.716, 8.798, 0.739], [1.124, 2.732, 9.808], [3.672, 5.784, 4.174], [7.293, 6.444, 1.915], [1.946, 9.516, 6.064], [7.886, 4.368, 0.445], [0.14, 2.665, 4.347], [8.643, 2.38, 8.781], [3.744, 8.148, 1.809], [6.132, 2.552, 10.113], [7.621, 1.104, 0.804], [3.161, 8.207, 8.134], [8.854, 4.812, 4.213], [5.826, 2.751, 2.36], [4.891, 5.619, 1.789], [8.314, 3.322, 2.488], [8.374, 9.577, 2.798], [7.402, 4.8, 8.262], [3.511, 1.583, 0.772], [3.067, 4.161, 0.661], [6.765, 9.78, 5.115], [4.487, 8.234, 5.438], [3.778, 2.53, 8.094], [7.289, 6.961, 5.4], [1.178, 4.809, 4.91], [9.773, 5.546, 6.473], [4.761, 4.808, 8.996], [4.777, 7.136, 10.024], [5.119, 5.993, 6.729], [5.624, 10.463, 2.652], [8.643, 0.145, 6.567], [8.191, 3.159, 5.982], [1.973, 7.777, 3.846], [0.493, 3.241, 1.691], [0.99, 9.102, 2.164], [3.789, 10.396, 4.2], [1.248, 0.069, 10.284], [6.508, 1.481, 7.808], [6.3, 8.232, 7.764], [10.189, 4.713, 9.084], [0.344, 3.351, 7.032]]}}, "structure_relaxed_by_dft": {"cubic_cell_side_angstrom": 10.52, "positions_angstrom": {"Al": [[10.293, 2.939, 8.663], [7.299, 3.15, 7.503], [0.622, 8.942, 9.969], [3.032, 7.205, 9.488], [9.836, 3.87, 5.509], [8.554, 5.258, 9.609], [8.029, 8.621, 10.044], [3.404, 4.87, 2.386], [4.405, 4.455, 7.349], [0.699, 8.481, 6.778], [1.842, 3.182, 4.472], [9.792, 2.302, 2.832], [9.903, 9.691, 1.927], [7.409, 1.276, 9.497], [2.102, 6.319, 4.771], [7.11, 2.878, 1.125], [7.08, 10.228, 1.764], [5.289, 9.396, 4.154], [2.002, 7.656, 1.957], [3.568, 9.01, 6.712]], "Hf": [[1.097, 4.736, 0.369], [4.216, 1.494, 2.869], [6.779, 10.032, 7.2], [1.858, 9.812, 3.988], [6.086, 6.455, 8.539], [4.244, 3.057, 9.977], [6.967, 3.103, 4.255]], "Nb": [[1.474, 1.492, 0.899], [8.726, 10.347, 4.774], [5.353, 7.369, 1.448], [8.677, 5.424, 2.187], [9.048, 6.721, 5.052], [5.401, 6.474, 4.843], [4.397, 1.757, 6.413], [1.119, 5.225, 7.395]], "O": [[6.183, 4.918, 4.182], [1.816, 7.8, 0.116], [4.625, 10.451, 6.947], [2.795, 2.113, 5.578], [0.167, 8.532, 8.381], [2.759, 4.61, 6.859], [10.517, 10.449, 4.293], [5.6, 3.418, 6.568], [1.925, 5.86, 2.003], [2.126, 1.005, 2.741], [9.797, 8.357, 5.69], [1.972, 5.737, 9.098], [5.41, 1.848, 4.719], [7.684, 10.077, 9.095], [9.505, 6.986, 3.25], [9.573, 8.959, 0.337], [10.218, 0.926, 1.759], [9.94, 5.825, 0.835], [5.752, 7.813, 3.407], [1.507, 6.888, 6.395], [7.891, 6.929, 9.539], [3.152, 3.345, 3.273], [8.339, 1.465, 3.942], [6.723, 8.808, 0.741], [1.137, 2.742, 9.81], [3.681, 5.783, 4.186], [7.27, 6.445, 1.879], [1.956, 9.514, 6.07], [7.887, 4.363, 0.44], [0.13, 2.678, 4.345], [8.656, 2.381, 8.784], [3.742, 8.176, 1.823], [6.136, 2.542, 10.116], [7.633, 1.106, 0.809], [3.174, 8.206, 8.14], [8.904, 4.843, 4.205], [5.822, 2.749, 2.358], [4.876, 5.636, 1.795], [8.308, 3.337, 2.498], [8.384, 9.597, 2.801], [7.405, 4.793, 8.266], [3.515, 1.58, 0.779], [3.062, 4.152, 0.676], [6.766, 9.795, 5.123], [4.505, 8.236, 5.445], [3.802, 2.527, 8.105], [7.292, 6.969, 5.421], [1.192, 4.81, 4.906], [9.795, 5.562, 6.47], [4.763, 4.81, 9.013], [4.774, 7.141, 10.039], [5.127, 5.987, 6.734], [5.632, 10.472, 2.659], [8.658, 0.126, 6.575], [8.195, 3.177, 5.977], [1.975, 7.779, 3.853], [0.495, 3.234, 1.688], [0.99, 9.113, 2.174], [3.794, 10.398, 4.21], [1.24, 0.068, 10.306], [6.527, 1.478, 7.8], [6.291, 8.241, 7.788], [10.199, 4.71, 9.094], [0.341, 3.364, 7.034]]}}, "run_times": ["melt and quench on the learned potential PET-MAD-S 1.6 (with VASP's single points, to correct its pressure), 6 runs (98 to 101 atoms): 7,113 to 9,075 s each on 4 vCPUs (AMD EPYC).", "r²SCAN+rVV10 relaxation in VASP, 6 runs (98 to 101 atoms): 276 to 491 s each on 16 vCPUs (AMD EPYC).", "r²SCAN response to a field in VASP, 4 runs (99 to 101 atoms): 749 to 2,334 s each on 16 vCPUs (AMD EPYC, Intel Xeon).", "r²SCAN+rVV10 force constants in VASP, 4 runs (99 to 101 atoms): 517 to 955 s each on 16 vCPUs (AMD EPYC).", "r²SCAN+rVV10 elastic constants in VASP, 6 runs (98 to 101 atoms): 700 to 1,748 s each on 16 vCPUs (AMD EPYC, Intel Xeon).", "HSE06 levels in VASP, 4 runs (99 to 101 atoms): 180 to 230 s each on 16 vCPUs (AMD EPYC).", "r²SCAN optical spectrum in VASP, 4 runs (99 to 101 atoms): 429 to 839 s each on 16 vCPUs (AMD EPYC, Intel Xeon)."]}